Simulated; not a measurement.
{"material": "amorphous Si₀.₈In₀.₂O₁.₉ on In₂AsP", "family": "amorphous insulators on silicon, germanium and other cubic channels", "design": {"channel": "In2AsP", "host": "Si", "guest": "In", "share": 0.2, "nitrogen": 0}, "what": "one cell of amorphous Si₀.₈In₀.₂O₁.₉", "formula": "In8O76Si32", "method": "Quenched from the melt with the learned potential PET-MAD, which also gave the vibrations, and relaxed with its cell in r²SCAN (our DFT code). The gap with vibrations is from one snapshot, so its difference from the gap at rest is noisy. A gap is at Γ. It passes over one filled level for every 20 anions, and up to as many empty ones that are spread over fewer than ten atoms. The optical permittivity is from r²SCAN in VASP.", "check_against_measurements": {"summary": "This method failed its check, against internal photoemission from one group on 12 channels and photoemission from seven groups on silicon. Between channels, a change in the insulator's conduction edge over the channel's valence edge was 0.68 eV off (root mean square), where 0.5 was allowed and predicting no change gives 0.70. A change of insulator was 0.69 eV off for electrons, against 0.64, and 0.87 for holes, against 0.92. Without silica, both were about twice as far off as predicting no change. Against internal photoemission, the conduction edges of insulators other than silica lay 0.5 eV too low on silicon, on average, and 0.5 eV too high on germanium. Barriers for holes were 0.7 eV too high on average, and Al₂O₃'s and HfO₂'s on silicon 0.9 to 2.3 eV too high. Nine of the alloy channels weren't compared, SiGe among them. The channel's gap, which the barrier for electrons subtracts, is unchecked, as are the density, the permittivity and the bonds.", "properties": {}}, "caveats": ["By our own rule, a cell is partly crystallised if its cations' strongest Bragg peak is over half a perfect crystal's. Glassy ones have 0.15 to 0.4 of it, and some lie between.", "The hybrid's gaps of these glasses can miss those of real films by about 2 eV either way. Silica's is 9.9 eV against a measured 8.9 (Afanas'ev and Stesmans, 2000)."], "quench_ps": 13.8, "partly_crystallised": false, "density_g_cm3": 2.872, "optical_permittivity_zz": 2.35, "gap_ev": {"r2scan": 3.601, "hse06": 4.717, "dielectric_dependent_pbe0": 7.261, "dielectric_dependent_pbe0_with_vibrations": 7.068}, "cations": {"In": {"anions_around": 4.25, "median_bond_angstrom": 2.053}, "Si": {"anions_around": 4.0, "median_bond_angstrom": 1.619}}, "largest_force_left_ev_angstrom": 0.051, "structure_from_learned_potential": {"lattice_angstrom": [[12.204, 0.0, 0.0], [0.0, 12.204, 0.0], [0.0, 0.0, 12.204]], "sites_fractional": [["In", 0.6444, 0.5944, 0.7565], ["O", 0.5942, 0.2478, 0.6521], ["O", 0.8817, 0.2085, 0.2359], ["O", 0.3352, 0.4335, 0.7225], ["O", 0.2462, 0.41, 0.5222], ["O", 0.0406, 0.1186, 0.7053], ["Si", 0.9101, 0.5124, 0.1482], ["In", 0.7494, 0.0577, 0.4757], ["O", 0.3854, 0.3796, 0.9273], ["Si", 0.4049, 0.8351, 0.2609], ["O", 0.6753, 0.5073, 0.3957], ["O", 0.0284, 0.6448, 0.8125], ["Si", 0.2889, 0.2697, 0.2415], ["Si", 0.5866, 0.9591, 0.9323], ["O", 0.6071, 0.0753, 0.4062], ["O", 0.346, 0.9318, 0.1845], ["O", 0.3463, 0.8006, 0.6361], ["Si", 0.1263, 0.9876, 0.0178], ["O", 0.0399, 0.2799, 0.85], ["O", 0.538, 0.886, 0.6074], ["Si", 0.2755, 0.6271, 0.3382], ["In", 0.1824, 0.0245, 0.6883], ["O", 0.1758, 0.3421, 0.23], ["O", 0.3627, 0.5312, 0.3786], ["In", 0.0086, 0.8069, 0.829], ["Si", 0.9199, 0.8769, 0.0742], ["O", 0.8513, 0.7965, 0.99], ["O", 0.5097, 0.7851, 0.1953], ["O", 0.5214, 0.6952, 0.7176], ["O", 0.3474, 0.312, 0.3522], ["O", 0.8031, 0.3702, 0.5118], ["O", 0.8297, 0.1421, 0.8465], ["O", 0.4147, 0.1369, 0.5679], ["O", 0.1915, 0.5608, 0.2603], ["Si", 0.6117, 0.9564, 0.6963], ["Si", 0.4207, 0.37, 0.8002], ["O", 0.2458, 0.954, 0.9791], ["O", 0.0393, 0.4883, 0.1336], ["O", 0.4625, 0.4072, 0.5137], ["Si", 0.1612, 0.4649, 0.1747], ["Si", 0.3533, 0.409, 0.4426], ["O", 0.6854, 0.6895, 0.0918], ["Si", 0.1007, 0.7267, 0.4848], ["O", 0.7651, 0.3479, 0.7183], ["O", 0.1778, 0.2829, 0.6828], ["O", 0.8096, 0.7456, 0.3666], ["Si", 0.4851, 0.1711, 0.6721], ["In", 0.4683, 0.0151, 0.469], ["O", 0.0346, 0.0544, 0.3949], ["O", 0.9167, 0.8237, 0.1983], ["In", 0.9502, 0.0609, 0.2525], ["Si", 0.6236, 0.8006, 0.1331], ["Si", 0.299, 0.3518, 0.0245], ["Si", 0.2757, 0.7857, 0.748], ["O", 0.8627, 0.5727, 0.4835], ["Si", 0.3422, 0.958, 0.8865], ["O", 0.0155, 0.6851, 0.393], ["O", 0.6468, 0.2545, 0.8722], ["Si", 0.0544, 0.2508, 0.7221], ["Si", 0.8932, 0.6413, 0.3748], ["Si", 0.0785, 0.2263, 0.9639], ["O", 0.3519, 0.8299, 0.8471], ["Si", 0.1148, 0.6165, 0.717], ["O", 0.1361, 0.0122, 0.1489], ["O", 0.7049, 0.865, 0.2154], ["O", 0.6806, 0.5363, 0.6032], ["O", 0.3592, 0.2955, 0.1301], ["O", 0.4587, 0.9928, 0.9368], ["O", 0.0765, 0.679, 0.6056], ["O", 0.5516, 0.4185, 0.7807], ["O", 0.7382, 0.6384, 0.8824], ["O", 0.9948, 0.2576, 0.0595], ["O", 0.6612, 0.0625, 0.962], ["O", 0.2032, 0.2674, 0.9859], ["O", 0.163, 0.8609, 0.7491], ["O", 0.0415, 0.8792, 0.002], ["Si", 0.7821, 0.6758, 0.0002], ["O", 0.4205, 0.2428, 0.7645], ["O", 0.3081, 0.0421, 0.7917], ["Si", 0.2248, 0.4043, 0.653], ["Si", 0.8146, 0.8496, 0.2861], ["O", 0.4314, 0.888, 0.3769], ["O", 0.0903, 0.8585, 0.4902], ["O", 0.8872, 0.5694, 0.2649], ["O", 0.2178, 0.6783, 0.4454], ["O", 0.8711, 0.5914, 0.0491], ["O", 0.2082, 0.9457, 0.3359], ["O", 0.2076, 0.0341, 0.5285], ["O", 0.0824, 0.0921, 0.951], ["O", 0.9643, 0.3156, 0.651], ["O", 0.8347, 0.9645, 0.3519], ["O", 0.2758, 0.1372, 0.2496], ["O", 0.7787, 0.2238, 0.0408], ["O", 0.2359, 0.6603, 0.7564], ["Si", 0.7334, 0.1687, 0.9302], ["Si", 0.474, 0.7636, 0.6153], ["O", 0.5399, 0.0629, 0.7261], ["O", 0.828, 0.1666, 0.5867], ["O", 0.7259, 0.9826, 0.6343], ["O", 0.6056, 0.8677, 0.0229], ["Si", 0.2471, 0.0089, 0.2283], ["O", 0.6269, 0.9022, 0.8162], ["Si", 0.6428, 0.315, 0.7557], ["Si", 0.7566, 0.4945, 0.4981], ["Si", 0.1304, 0.976, 0.4396], ["In", 0.5372, 0.5507, 0.4753], ["O", 0.9191, 0.8958, 0.7329], ["O", 0.2429, 0.4647, 0.0684], ["O", 0.3294, 0.7256, 0.2706], ["O", 0.847, 0.3976, 0.1389], ["In", 0.8727, 0.0491, 0.7194], ["O", 0.9009, 0.004, 0.0971], ["O", 0.1295, 0.4879, 0.6906], ["Si", 0.8382, 0.2979, 0.6154], ["Si", 0.8745, 0.2691, 0.1199], ["O", 0.4875, 0.703, 0.501]]}, "structure_after_r2scan": {"lattice_angstrom": [[12.238, 0.192, 0.099], [0.192, 11.994, -0.244], [0.099, -0.244, 11.956]], "sites_fractional": [["In", 0.6409, 0.5887, 0.7549], ["O", 0.5995, 0.223, 0.6523], ["O", 0.8844, 0.2285, 0.2448], ["O", 0.3376, 0.416, 0.7306], ["O", 0.2566, 0.401, 0.5258], ["O", 0.0406, 0.1105, 0.6911], ["Si", 0.9167, 0.5244, 0.1454], ["In", 0.7103, 0.0755, 0.4747], ["O", 0.3925, 0.3764, 0.9398], ["Si", 0.4012, 0.8268, 0.2645], ["O", 0.6884, 0.5089, 0.3802], ["O", 0.0439, 0.6498, 0.8313], ["Si", 0.2877, 0.2531, 0.2462], ["Si", 0.5837, 0.9723, 0.9416], ["O", 0.5686, 0.0916, 0.4057], ["O", 0.3381, 0.9128, 0.1774], ["O", 0.355, 0.8067, 0.6377], ["Si", 0.1232, 0.9943, 0.0147], ["O", 0.0289, 0.2801, 0.8439], ["O", 0.5742, 0.8315, 0.6229], ["Si", 0.2778, 0.6204, 0.3491], ["In", 0.1904, 0.0202, 0.6767], ["O", 0.1759, 0.3325, 0.2419], ["O", 0.3642, 0.518, 0.3787], ["In", 0.008, 0.813, 0.8221], ["Si", 0.9185, 0.8874, 0.0739], ["O", 0.8514, 0.8058, 0.9862], ["O", 0.5119, 0.7775, 0.2012], ["O", 0.4966, 0.6537, 0.7096], ["O", 0.3579, 0.2957, 0.351], ["O", 0.8139, 0.3734, 0.4995], ["O", 0.8324, 0.1182, 0.8517], ["O", 0.3931, 0.1774, 0.5689], ["O", 0.1842, 0.5566, 0.2794], ["Si", 0.6098, 0.9436, 0.687], ["Si", 0.427, 0.3611, 0.8097], ["O", 0.2465, 0.9641, 0.9809], ["O", 0.0443, 0.4849, 0.1369], ["O", 0.4771, 0.3976, 0.5081], ["Si", 0.1612, 0.4583, 0.1887], ["Si", 0.3641, 0.3972, 0.4449], ["O", 0.6904, 0.6935, 0.0851], ["Si", 0.1043, 0.7345, 0.5014], ["O", 0.7611, 0.3448, 0.709], ["O", 0.1769, 0.2729, 0.6799], ["O", 0.8103, 0.7662, 0.3758], ["Si", 0.479, 0.1648, 0.6658], ["In", 0.4119, 0.0554, 0.4452], ["O", 0.0345, 0.0568, 0.4043], ["O", 0.9128, 0.8357, 0.1994], ["In", 0.9434, 0.0743, 0.2646], ["Si", 0.6208, 0.8033, 0.1331], ["Si", 0.2992, 0.3417, 0.0277], ["Si", 0.2846, 0.7878, 0.7515], ["O", 0.867, 0.5819, 0.4805], ["Si", 0.3441, 0.9686, 0.887], ["O", 0.0165, 0.7069, 0.4068], ["O", 0.6564, 0.2482, 0.8721], ["Si", 0.052, 0.2452, 0.7139], ["Si", 0.8976, 0.661, 0.3798], ["Si", 0.0752, 0.2323, 0.958], ["O", 0.3611, 0.8357, 0.8507], ["Si", 0.1254, 0.6166, 0.728], ["O", 0.1314, 0.0237, 0.1489], ["O", 0.6987, 0.8724, 0.2167], ["O", 0.6838, 0.5385, 0.594], ["O", 0.3487, 0.2637, 0.1254], ["O", 0.4564, 0.0131, 0.9382], ["O", 0.0776, 0.6824, 0.6205], ["O", 0.5535, 0.4095, 0.7817], ["O", 0.746, 0.641, 0.8715], ["O", 0.9977, 0.2669, 0.0626], ["O", 0.6601, 0.0701, 0.9851], ["O", 0.1995, 0.2744, 0.9716], ["O", 0.1698, 0.865, 0.754], ["O", 0.0408, 0.8856, 0.9999], ["Si", 0.7894, 0.681, 0.9923], ["O", 0.4367, 0.2289, 0.7817], ["O", 0.3055, 0.0481, 0.7898], ["Si", 0.2298, 0.3931, 0.6575], ["Si", 0.8079, 0.8647, 0.2884], ["O", 0.416, 0.8986, 0.3781], ["O", 0.1024, 0.8707, 0.5162], ["O", 0.8975, 0.5949, 0.261], ["O", 0.2212, 0.6801, 0.4596], ["O", 0.8833, 0.5992, 0.0407], ["O", 0.1888, 0.923, 0.3234], ["O", 0.2289, 0.0356, 0.5099], ["O", 0.0792, 0.0959, 0.944], ["O", 0.9649, 0.3124, 0.641], ["O", 0.8192, 0.9862, 0.3533], ["O", 0.2784, 0.1183, 0.2697], ["O", 0.7853, 0.2323, 0.0436], ["O", 0.248, 0.6603, 0.7567], ["Si", 0.7394, 0.1639, 0.9377], ["Si", 0.4753, 0.744, 0.6134], ["O", 0.5089, 0.0332, 0.6752], ["O", 0.8252, 0.1659, 0.5718], ["O", 0.7181, 0.9875, 0.6253], ["O", 0.5918, 0.8722, 0.0253], ["Si", 0.2393, 0.994, 0.2249], ["O", 0.6284, 0.926, 0.8185], ["Si", 0.6452, 0.3026, 0.7535], ["Si", 0.7652, 0.4997, 0.487], ["Si", 0.1327, 0.9749, 0.4379], ["In", 0.5451, 0.5412, 0.4627], ["O", 0.9166, 0.8869, 0.7154], ["O", 0.2518, 0.457, 0.0879], ["O", 0.3331, 0.7132, 0.2764], ["O", 0.8464, 0.414, 0.141], ["In", 0.8693, 0.0445, 0.701], ["O", 0.8987, 0.0173, 0.1017], ["O", 0.1367, 0.4849, 0.6974], ["Si", 0.8404, 0.2983, 0.6033], ["Si", 0.8768, 0.282, 0.1247], ["O", 0.4763, 0.6916, 0.4886]]}, "run_times": ["r²SCAN and HSE06 on the channel's crystal in our DFT code (8 atoms): 118 s on 16 vCPUs (AMD EPYC).", "melt, quench and vibrations of the glass with PET-MAD, 6 runs (116 atoms): 4,463 to 4,695 s each on 4 vCPUs (AMD EPYC).", "r²SCAN relaxation of the glass in our DFT code, 6 runs (116 atoms): 132 to 743 s each on 16 vCPUs (AMD EPYC, Intel Xeon).", "levels of the glass in our DFT code, once with HSE06 and twice with dielectric-dependent PBE0, 6 runs (116 atoms): 223 to 407 s each on 16 vCPUs (AMD EPYC).", "melt and quench of the insulator on the channel with PET-MAD, 10 runs (274 atoms): 714 to 2,094 s each on 16 vCPUs (AMD EPYC, Intel Xeon).", "r²SCAN relaxation of the stack in our DFT code, 10 runs (274 atoms): 287 to 1,217 s each on 16 vCPUs (AMD EPYC, Intel Xeon)."]}